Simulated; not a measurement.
{"formula": "Mg2ZrNb3N6", "space_group": "C2/m", "property": "plasma frequency and Fermi velocity", "method": {"name": "r²SCAN", "program": "The DFT code and BoltzTraP2 26.3.1", "known_error": "In our tests on 28 metals, its plasma frequencies missed the measured ones by 13% in the median and were mostly too high, most of all in the magnets Fe and FeSn, at 1.7 and 2.6 times the measured."}, "notes": ["BoltzTraP2 interpolated the bands from 1241 irreducible k-points. The sums over the Fermi surface are at 300 K, without spin–orbit coupling. The plasma frequency is Drude's, unscreened. All electrons are taken to have one mean free path λ, which isn't calculated. Correlations that make electrons heavier are left out."], "structure": {"cell": {"a": 5.349, "b": 9.266, "c": 5.481, "beta": 108.62}, "sites": [["Mg", "4g", 0, 0.335, 0], ["Zr", "2a", 0, 0, 0], ["Nb", "2d", 0, 0.5, 0.5], ["Nb", "4h", 0, 0.1817, 0.5], ["N", "4i", 0.2512, 0, 0.7379], ["N", "8j", 0.2499, 0.3303, 0.7553]], "relaxed_in": "r²SCAN", "starting_structure": "a calculated one from the Alexandria database"}, "values": {"plasma_frequency_eV": 3.47, "rms_fermi_velocity_1e5_m_per_s": 4.05, "resistivity_times_mean_free_path_1e-16_ohm_m2": 18.2, "lowest_plasma_frequency_eV": 2.47, "highest_plasma_frequency_eV": 4.27, "resistivity_times_mean_free_path_along_best_axis_1e-16_ohm_m2": 12.8, "resistivity_times_mean_free_path_along_worst_axis_1e-16_ohm_m2": 31.1}, "ground_state": {"method": "r²SCAN", "program": "dft", "energy_above_hull_meV_per_atom": 94, "magnetic_order": "none"}, "notes_on_the_results": {"notes": ["The plasma frequency is 4.27 eV at 2° from the normal to the bc plane, 3.45 along b and 2.47 at 2° from c, with a root mean square of 3.47. On their own k-mesh, these sums have 0.30 states per eV and atom at the Fermi level.", "The resistivity times λ is 12.8 × 10⁻¹⁶ Ω m² at 3° from the normal to the bc plane, 18.1 along b and 31.1 at 3° from c, with a harmonic mean of 18.2."]}, "run_times": {"this_property": ["r²SCAN single point with band energies, 5 runs (12 atoms, 360 k-points): from 9 s (bands at 320 k-points) to 25 s (bands at 1,241 k-points) on 16 vCPUs, summing to 78 s.", "BoltzTraP2, band interpolation and Boltzmann transport, 3 runs (12 atoms, 4 bands): from 4 s (165 irreducible k-points) to 8 s (1,241 irreducible k-points) on 4 vCPUs (AMD EPYC), summing to 17 s.", "Together these used 22 vCPU-minutes."]}}